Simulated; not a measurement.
{"formula": "FeTaSe3", "space_group": "Cmc2_1", "property": "relaxed structure and formation energy", "method": {"name": "r²SCAN+rVV10", "program": "dft", "known_error": "On layered crystals in our tests, it missed measured formation enthalpies by 0.08 eV per atom and volumes by 1.9% on average. Its competing phases and elements may have used any of our builds. Put on one zero, their energies agreed within 0.13 meV per atom in nine of ten, but about one magnetic run in fifty ended in another state."}, "notes": ["The values with spin–orbit coupling rest on a further run, with no atom moved and the spins started along c. All the others leave it out.", "The hull is built from a list of measured and predicted phases of these elements, in the same method. Most of those were relaxed by a learned potential and then loosely by DFT, which in a few left the potential's cell as it was.", "In our tests the cohesive energies of 22 transition metals missed by 0.4 eV per atom on average, and a compound carries its elements' errors in proportion.", "A label such as Se1 counts that element's sites, in the structure's order.", "The formation energy is relative to ferromagnetic bcc Fe, bcc Ta and trigonal Se.", "r²SCAN+rVV10 can give a metal moments that are too large, or that the real one lacks, and can choose the wrong order."], "caution": "Some of these results are doubtful; see the notes after them.", "structure": {"cell": {"a": 3.529, "b": 20.271, "c": 6.067}, "sites": [["Fe", "4a", 0, 0.1211, 0], ["Ta", "4a", 0, 0.3417, 0.1693], ["Se", "4a", 0, 0.1126, 0.3964], ["Se", "4a", 0, 0.2318, 0.8576], ["Se", "4a", 0, 0.4473, 0.3803]], "relaxed_in": "r²SCAN+rVV10", "before_relaxation": {"source": "a calculated one from the Alexandria database", "space_group": "Ama2", "cell": {"a": 3.506, "b": 23.441, "c": 6.062}, "sites": [["Fe", "4b", 0.25, 0.1363, 0], ["Ta", "4b", 0.25, 0.3288, 0.1694], ["Se", "4b", 0.25, 0.1313, 0.3919], ["Se", "4b", 0.25, 0.233, 0.874], ["Se", "4b", 0.25, 0.4236, 0.3767]]}}, "values": {"formation_energy_eV_per_atom": -0.675, "energy_above_hull_meV_per_atom": 41, "cohesive_energy_eV_per_atom": 4.95, "band_gap_eV": 0.0, "states_at_fermi_level_per_eV_per_atom": 0.15, "unenhanced_sommerfeld_coefficient_mJ_per_K2_per_mol_of_atoms": 0.34, "density_g_per_cm3": 7.25, "volume_Å3_per_atom": 21.7, "magnetic_order": "antiferromagnetic", "kind_of_order_is_decided_in_this_method": true, "net_moment_μB_per_formula_unit": 0.0, "formation_energy_with_spin_orbit_eV_per_atom": -0.673, "band_gap_with_spin_orbit_eV": 0.0, "states_at_fermi_level_with_spin_orbit_per_eV_per_atom": 0.15, "dimensions_of_bonding": 2, "is_polar": true, "nearest_neighbours_Å": {"Fe–Se": 2.36, "Ta–Se": 2.49}, "neighbours": {"Fe": "4 Se (2 at 2.36, 1 at 2.40 and 1 at 2.41 Å) and 2 Ta at 2.78 Å [FeSe₄ tetrahedron, angles 97 to 116°]", "Ta": "6 Se (5 at 2.49 to 2.59 and 1 at 2.92 Å) and 2 Fe at 2.78 Å [TaSe₆ octahedron, uneven bonds, angles 81 to 106°]", "Se1": "1 Fe at 2.41 Å and 2 Ta at 2.59 Å", "Se2": "1 Fe at 2.40 Å and 3 Ta (2 at 2.58 and 1 at 2.92 Å)", "Se3": "2 Fe at 2.36 Å and 1 Ta at 2.49 Å"}, "shortest_distances_of_other_pairs_Å": {"Fe–Fe": 3.53, "Ta–Ta": 3.53}, "lowest_mixture_of_other_formulas": [{"formula": "TaSe2", "space_group": "P6_3/mmc", "share_of_atoms": 0.6, "formation_energy_eV_per_atom": -0.938, "structure_is_from": "the Materials Project"}, {"formula": "FeSe", "space_group": "P4/nmm", "share_of_atoms": 0.4, "formation_energy_eV_per_atom": -0.382, "structure_is_from": "the Materials Project"}], "energy_above_that_mixture_meV_per_atom": 41}, "notes_on_the_results": {"notes": ["DFT reaches this structure both by itself and after a learned potential has taken the relaxation's first steps. No distortion of lower symmetry was looked for, except any that an order of spins or orbitals brings, so the crystal may be unstable against one.", "The states at the Fermi level are averaged over about 0.1 eV. Its bands overlap so little that this average may be what gives it most of them, so they and the Sommerfeld coefficient are only rough.", "The crystal's relaxation began in space group Ama2 with 10 atoms in the primitive cell, and didn't keep that symmetry.", "Through its 4 Se, Fe shares edges with 2 Ta, and corners with 2 Fe (Fe–Se–Fe 97°) and 3 Ta. Through its 6 Se, Ta shares edges with 2 Fe and 2 Ta, and corners with 3 Fe and 4 Ta (Ta–Se–Ta 137°).", "The strongest bonds, judged by their lengths, form layers, and the shortest contact between those is Se–Se at 3.71 Å.", "Another structure of this formula, one built by analogy in space group P2_1/m, lies 30 meV per atom below the crystal. That structure has a formation energy of −0.705 eV per atom and 21.9 Å³ per atom, and is listed with 10 atoms in its primitive cell. On its own mesh of k-points, that structure's gap is zero in r²SCAN+rVV10 (a full calculation may find another magnetic order, and a gap that differs by about 1 eV).", "It has no gap, as the valence and conduction bands overlap, by at least 0.13 eV.", "With spin–orbit coupling it has no gap, as the valence and conduction bands overlap by at least 0.12 eV. Without it there is none, as they overlap by at least 0.13 eV. The two overlaps come from different k-points, so a change in them needn't all be the coupling's.", "Its bands, in r²SCAN+rVV10, touch or overlap only slightly, and that functional can close a real gap."]}, "run_times": {"relaxation_and_ground_state": ["The learned potential PET-OMat, first guess at the structure, which DFT may not use (10 atoms): 11 s on 4 vCPUs (AMD EPYC).", "r²SCAN+rVV10 single point, 3 runs (10 atoms): from 31 s (192 k-points, light settings) to 39 s (40 k-points, spin-polarised) on 4 vCPUs (Intel Xeon), summing to 1.7 min.", "r²SCAN+rVV10 single point, 30 runs (spin-polarised, light settings): from 11 s (10 atoms, 192 k-points) to 6.7 min (40 atoms, 96 k-points) on 16 vCPUs, summing to 27 min.", "r²SCAN+rVV10 relaxation, 12 runs (spin-polarised): from 23 s (10 atoms, 64 k-points, 6 steps) to 5.7 min (20 atoms, 72 k-points, 9 steps) on 16 vCPUs (Intel Xeon), summing to 32 min.", "r²SCAN+rVV10 single point with band energies, 3 runs (20 atoms, 245 k-points, spin-polarised): from 3.2 min (bands at 30 k-points) to 11 min (bands at 314 k-points) on 16 vCPUs (Intel Xeon), summing to 19 min.", "r²SCAN+rVV10 single point with density of states (20 atoms, 48 k-points, 384-point k-mesh for the density of states, spin-polarised): 4.8 min on 16 vCPUs (Intel Xeon).", "r²SCAN+rVV10+SOC single point with density of states (20 atoms, 48 k-points, 384-point k-mesh for the density of states): 6.4 min on 16 vCPUs (Intel Xeon).", "r²SCAN+rVV10+SOC single point with band energies (20 atoms, 48 k-points, bands at 16 k-points): 2.7 min on 16 vCPUs (Intel Xeon).", "Together these used 25 vCPU-hours."]}}